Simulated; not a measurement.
{"formula": "BiSc3(BO3)4", "space_group": "R32", "property": "phonon spectrum", "method": {"name": "harmonic phonons by finite displacements in r²SCAN", "program": "Our DFT code for the forces and phonopy 4.13 for the interpolation, with our own scripts for the force constants and sums", "known_error": "In our tests of r²SCAN, 11 of 136 crystals with a measured structure had an imaginary mode, and in 7 crystals whose lowest mode was at 20i to 73i cm⁻¹, VASP's lay within 9 cm⁻¹ of it."}, "notes": ["The force constants are from frozen waves at 4 distinct wavevectors, on a superlattice that is at least 12 Å across.", "The LO–TO splitting is from Born charges and ε∞ found by perturbation theory in our DFT code with r²SCAN.", "The optical frequencies at Γ are without the shift of the longitudinal modes.", "The zone's boundary is listed only where a wave doubles the cell.", "The dispersion's lines are in the reciprocal axes of the conventional cell, and run from Γ up to the wave that doubles the primitive cell. A point with * is interpolated, which is least sure for the lowest branches, and can make a real mode imaginary. At ζ = 0 the longitudinal modes have their shift for that direction.", "A negative frequency is an imaginary one.", "Wavevectors q are in the reciprocal axes of the conventional cell. After ≡ comes the shortest equivalent one.", "The vibrations are calculated without spin–orbit coupling, which can shift them with such heavy atoms.", "The remaining notes are on the crystal's structure and ground state.", "With spin–orbit coupling a gap in r²SCAN is usually too narrow, so it needn't be nearer the real one than the gap without."], "caution": "Some of these results are doubtful; see the notes after them.", "values": {"has_imaginary_modes": true, "most_imaginary_frequency_cm-1": -63, "most_imaginary_at": "Γ", "highest_frequency_cm-1": 1402, "optical_frequencies_at_gamma_cm-1": [-63, 65, 82, 82, 143, 143, 167, 171, 173, 173, 194, 194, 194, 210, 244, 244, 253, 271, 271, 291, 291, 302, 319, 319, 337, 377, 379, 379, 386, 386, 426, 426, 456, 574, 574, 609, 623, 628, 628, 657, 657, 692, 725, 725, 737, 963, 967, 967, 984, 1232, 1232, 1239, 1249, 1249, 1269, 1269, 1271], "highest_longitudinal_frequency_at_gamma_cm-1": 1402, "frequencies_at_zone_boundary_cm-1": {"q = (0, 1/2, 1) ≡ (1/2, 1/2, 0)": [48, 54, 70, 100, 116, 139, 159, 164, 176, 188, 193, 199, 209, 224, 225, 234, 243, 245, 247, 266, 291, 298, 306, 320, 327, 336, 343, 348, 366, 366, 372, 373, 382, 404, 428, 464, 570, 580, 586, 613, 624, 633, 649, 656, 697, 724, 736, 746, 967, 968, 971, 981, 1223, 1229, 1235, 1246, 1267, 1277, 1301, 1402], "q = (1/2, 0, 1/2)": [51, 60, 79, 108, 114, 119, 132, 138, 147, 171, 182, 192, 203, 212, 217, 233, 235, 238, 247, 248, 268, 271, 287, 307, 310, 334, 343, 366, 369, 375, 377, 385, 386, 436, 440, 446, 571, 580, 596, 621, 627, 631, 653, 658, 717, 721, 731, 748, 961, 970, 973, 980, 1229, 1235, 1242, 1251, 1255, 1272, 1303, 1334], "q = (0, 0, 3/2) ≡ (0, 1, 1/2)": [66, 88, 88, 123, 123, 149, 149, 155, 188, 188, 201, 205, 212, 212, 238, 238, 261, 268, 268, 284, 284, 291, 306, 338, 341, 346, 346, 346, 355, 355, 373, 373, 395, 430, 430, 456, 565, 570, 570, 613, 613, 634, 644, 644, 710, 710, 732, 746, 964, 973, 973, 983, 1222, 1222, 1233, 1237, 1237, 1320, 1368, 1368]}, "dispersion_cm-1": {"(ζ, 0, 0)": {"ζ = 0": [-63, 0, 0, 0, 65, 82, 88, 143, 145, 167, 171, 173, 174, 194, 194, 209, 210, 244, 253, 255, 271, 272, 291, 294, 302, 319, 326, 337, 377, 379, 380, 386, 425, 426, 457, 506, 574, 574, 609, 623, 628, 628, 657, 666, 692, 725, 726, 737, 963, 967, 967, 984, 1232, 1239, 1241, 1249, 1265, 1269, 1271, 1402], "ζ = 3/4*": [47, 67, 74, 88, 137, 142, 152, 163, 174, 185, 200, 205, 205, 223, 228, 237, 243, 252, 259, 261, 273, 293, 307, 310, 322, 330, 344, 350, 358, 364, 371, 378, 387, 413, 437, 468, 565, 573, 582, 614, 625, 639, 649, 656, 697, 724, 730, 753, 965, 968, 974, 980, 1221, 1230, 1238, 1242, 1250, 1299, 1305, 1393], "ζ = 3/2": [48, 54, 70, 100, 116, 139, 159, 164, 176, 188, 193, 199, 209, 224, 225, 234, 243, 245, 247, 266, 291, 298, 306, 320, 327, 336, 343, 348, 366, 366, 372, 373, 382, 404, 428, 464, 570, 580, 586, 613, 624, 633, 649, 656, 697, 724, 736, 746, 967, 968, 971, 981, 1223, 1229, 1235, 1246, 1267, 1277, 1301, 1402]}, "(ζ, ζ, 0)": {"ζ = 0": [-63, 0, 0, 0, 65, 82, 88, 143, 145, 167, 171, 173, 174, 194, 194, 209, 210, 244, 253, 255, 271, 272, 291, 294, 302, 319, 326, 337, 377, 379, 380, 386, 425, 426, 457, 506, 574, 574, 609, 623, 628, 628, 657, 666, 692, 725, 726, 737, 963, 967, 967, 984, 1232, 1239, 1241, 1249, 1265, 1269, 1271, 1402], "ζ = 1/3*": [38, 59, 69, 95, 108, 139, 147, 162, 170, 178, 181, 193, 208, 208, 225, 227, 234, 248, 249, 260, 284, 287, 302, 303, 316, 328, 344, 347, 356, 370, 373, 378, 391, 424, 439, 472, 570, 580, 591, 618, 624, 632, 650, 658, 695, 724, 733, 743, 964, 967, 974, 981, 1223, 1233, 1236, 1247, 1267, 1277, 1294, 1401], "ζ = 1/2": [48, 54, 70, 100, 116, 139, 159, 164, 176, 188, 193, 199, 209, 224, 225, 234, 243, 245, 247, 266, 291, 298, 306, 320, 327, 336, 343, 348, 366, 366, 372, 373, 382, 404, 428, 464, 570, 580, 586, 613, 624, 633, 649, 656, 697, 724, 736, 746, 967, 968, 971, 981, 1223, 1229, 1235, 1246, 1267, 1277, 1301, 1402]}, "(0, 0, ζ)": {"ζ = 0": [0, 0, 0, 20, 82, 82, 102, 143, 143, 171, 173, 173, 176, 194, 194, 194, 215, 244, 244, 271, 271, 285, 291, 291, 302, 319, 319, 353, 379, 379, 386, 386, 426, 426, 457, 476, 574, 574, 609, 624, 628, 628, 657, 657, 725, 725, 727, 787, 963, 967, 967, 984, 1232, 1232, 1239, 1249, 1249, 1269, 1269, 1271], "ζ = 3/4*": [62, 73, 79, 79, 123, 141, 151, 168, 169, 188, 192, 193, 209, 224, 226, 227, 237, 245, 251, 269, 272, 274, 274, 309, 322, 331, 346, 353, 365, 368, 369, 379, 383, 408, 449, 462, 562, 579, 580, 615, 628, 642, 654, 661, 702, 727, 727, 768, 966, 968, 972, 980, 1222, 1224, 1247, 1248, 1249, 1279, 1289, 1367], "ζ = 3/2": [66, 88, 88, 123, 123, 149, 149, 155, 188, 188, 201, 205, 212, 212, 238, 238, 261, 268, 268, 284, 284, 291, 306, 338, 341, 346, 346, 346, 355, 355, 373, 373, 395, 430, 430, 456, 565, 570, 570, 613, 613, 634, 644, 644, 710, 710, 732, 746, 964, 973, 973, 983, 1222, 1222, 1233, 1237, 1237, 1320, 1368, 1368]}}, "density_of_states": {"bin_width_cm-1": 100, "percent_of_modes": [7, 13, 18, 17, 5, 5, 9, 6, 0, 7, 0, 0, 11, 3, 0], "percent_imaginary": "<0.1"}, "mean_frequency_cm-1": null, "zero_point_energy_meV_per_atom": null, "vibrational_entropy_J_per_K_mol_atoms": null, "isochoric_heat_capacity_J_per_K_mol_atoms": null}, "structure": {"cell": {"a": 9.813, "c": 7.91}, "sites": [["Bi", "3a", 0, 0, 0], ["Sc", "9d", 0.5478, 0, 0], ["B", "3b", 0, 0, 0.5], ["B", "9e", 0.4525, 0, 0.5], ["O", "9e", 0.5921, 0, 0.5], ["O", "9e", 0.8597, 0, 0.5], ["O", "18f", 0.019, 0.2108, 0.179]], "relaxed_in": "r²SCAN", "starting_structure": "a calculated one from the Alexandria database"}, "ground_state": {"method": "r²SCAN", "program": "our DFT code", "energy_above_hull_meV_per_atom": 0, "magnetic_order": "none"}, "notes_on_the_results": {"notes": ["There are imaginary modes at 1 of the 4 wavevectors that were calculated. The lowest calculated mode is 63i cm⁻¹ at Γ. It has 90% of its kinetic energy on O, and moves the atoms mostly perpendicular to c. O moves furthest. So the crystal would distort at 0 K, unless zero-point motion prevents it. Heat can make such a structure stable, which harmonic phonons can't show.", "The sums over the modes don't count as values, since they need every mode to be real. With every imaginary mode taken as a real one of the same size, the sums over the zone give a mean frequency of 517 cm⁻¹, a zero-point energy of 96.1 meV per atom, and at 298 K an entropy of 15.9 and a heat capacity of 16.0 J/(K·mol of atoms). The lowest gap in the spectrum runs from 506 to 561 cm⁻¹.", "The remaining notes are on the crystal's structure and ground state.", "Without spin–orbit coupling, a wide gap in r²SCAN of an oxide of Bi is typically within about 10% of the measured edge of absorption."]}, "run_times": {"this_property": ["Our DFT code, r²SCAN single point, 27 runs (20 atoms, 4×4×4 k-mesh): 16 to 27 s each on 4 vCPUs (AMD EPYC), summing to 11 min.", "Our DFT code, r²SCAN single point, 75 runs (40 atoms, 32 k-points): 11 to 25 s each on 16 vCPUs (AMD EPYC), summing to 22 min.", "Our DFT code, r²SCAN DFPT permittivity and Born charges with their ground state (20 atoms, 54 k-points, further k-points of its own for the field's response): 12 s on 16 vCPUs (AMD EPYC).", "phonopy, phonon spectrum and thermal properties from given force constants (20 atoms): 4 s on 4 vCPUs (AMD EPYC).", "phonopy, phonon density of states from given force constants (20 atoms): 2 s on 4 vCPUs (AMD EPYC).", "phonopy, phonon dispersion from given force constants (20 atoms): 1 s on 4 vCPUs (AMD EPYC).", "Together these used 6.7 vCPU-hours."]}}